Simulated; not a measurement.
{"material": "HfO2 with Sr on 3.12% of the cation sites and compensating vacancies on 1.56% of the O sites, as a (111) film at -3% biaxial strain", "wanted": "its permittivity, stiffness and piezoelectric constants", "series": ["Fluorite oxides with 1 Sr on cation sites and 1 anion vacancy, in a cell of 32 formula units, as a (111) film at -3% strain: the host changes", "HfO2 with 1 Sr on cation sites and 1 anion vacancy, in a cell of 32 formula units, as a (111) film: the strain changes", "HfO2 with 1 X on cation sites and 1 anion vacancy, in a cell of 32 formula units, as a (111) film at -3% strain: the element X changes"], "method": "Plane-wave PAW DFT in our DFT code, at 0 K, in a neutral periodic cell of 32 formula units, Hf31SrO63, with a smooth cutoff centred at 570 eV (510 in HSE06). Structures were searched with the learned potential PET-MAD, and relaxed on the forces of r²SCAN+rVV10. The cations are in one fixed quasi-random arrangement. Vacancies and guest anions are on the lowest sites that a search of each stress-free phase found. The search for the tetragonal phase leans against forms in which Hf and Zr lose their eighth bond, so such a form can lie lower. The film is a bulk cell with no surfaces, whose plane is held at this strain from the same composition's stress-free polar phase (positive is tensile). It can stretch and shear out of that plane. The other phases are clamped to that plane, each in the lowest of the orientations that fit it best. One that wasn't found may last in an orientation that fits less well. Values in r²SCAN, PBEsol and LDA are each relaxed again in that functional, on its own lattice. Gaps are between the last filled and the first empty level on four k-points that include Γ, after a search for lower electronic states, and HSE06's are on the r²SCAN+rVV10 structures. Optical permittivities and Born charges are by perturbation theory, on k-points that our DFT code refines. The ions' harmonic response, the stiffness and the Berry phases are by finite differences on the k-point (¼, ¼, ¼).", "definitions": "Permittivities are relative and at fixed strain, stiffnesses are at fixed field, and piezoelectric constants are the proper ones. All are those of one domain, with no part from moving walls, hopping defects or a change of phase. Axes 1, 2 and 3 are x, y and z, which lie along or near each cell's a, b and c. In the polar phase a is the long axis, and c points along the polarisation as counted from the fluorite structure. The tetragonal phase has a cell like the fluorite's, and its fourfold axis is that of its largest shift, which is usually a. d33f is along the normal of the film, with the plane across it clamped. A mean is a third of the trace. Stiffnesses are the slopes of the stress in the strained state, and C13 is that of σ3. The effective polar frequency is that at which one vibration with all the Born charges' strength would give the ions' part of the permittivity. The shifts are means along axis 3, for a field or a strain along it, and linearity is tested only there. Coordinations are Hoppe's effective ones.", "known_errors": ["Mean errors of r²SCAN+rVV10 against measurements at room temperature, with marks that were set beforehand: monoclinic and polar fluorites' static permittivity, 17% on 4 values (mark 25%); bulk yttria-stabilised zirconia's static permittivity, 21% on 4 values (mark 20%) and 44% on 1 change with doping, which misses; doped tetragonal and cubic films' static permittivity, 41% on 6 values (mark 25%), which misses; yttria-stabilised zirconia's optical permittivity, 9% on 1 value (mark 10%).", "For HfO2 and its alloys alone, the sizes were off by these amounts: static permittivity −31 to +145% (8 values).", "For ZrO2 and its alloys alone, the sizes were off by these amounts: static permittivity −11 to +27% (6 values); optical permittivity +9% (1 value).", "Laboratories differ by up to about half on these permittivities. Stiffnesses, piezoelectric constants, strained films and uncompensated vacancies weren't checked against measurements.", "Against denser k-meshes, in one or two doped cells, the semilocal permittivities, stiffnesses and e33 moved by 0.2% at most, and the shears' e by under 2%, but the one k-point splits tetragonal HfO2's two equal principal values by up to 6%.", "In 16 polar cells VASP, along our DFT code's patterns of shifts, differed on average by 2.9% in the ions' part of ε33, 3.7% in e33 and 0.6% in C33.", "In 3 doped hafnias, the standard deviation between two or three quasi-random arrangements was 0 to 2% in the monoclinic phase's mean static permittivity, 1 to 5% in the polar one's, 18 to 39% in the tetragonal one's and 7 to 43% in e33.", "In 5 doped zirconias, the standard deviation between two or three quasi-random arrangements was 0 to 1% in the monoclinic phase's mean static permittivity, 1 to 10% in the polar one's, 2 to 7% in the tetragonal one's and 3 to 32% in e33."], "doubts": ["Some of these results are doubtful; see the notes after them."], "phases": {"polar orthorhombic (Pca2₁)": {"mean_static_permittivity": {"r²SCAN+rVV10": 20.1, "r²SCAN": 20.6, "PBEsol": 21.4, "LDA": 20.4}, "static_permittivity_normal_to_the_film": {"r²SCAN+rVV10": 22.2, "r²SCAN": 23.1, "PBEsol": 23.7, "LDA": 22.3}, "static_permittivity_11_22_33": {"r²SCAN+rVV10": [17.7, 20.3, 22.2], "r²SCAN": [18.2, 21.1, 22.6], "PBEsol": [18.8, 22.1, 23.2], "LDA": [17.9, 21.0, 22.3]}, "mean_optical_permittivity": {"r²SCAN+rVV10": 4.71, "r²SCAN": 4.68, "PBEsol": 5.11, "LDA": 5.14}, "e33_C_per_m2": {"r²SCAN+rVV10": -2.26, "r²SCAN": -1.96, "PBEsol": -2.17, "LDA": -2.52}, "e31_C_per_m2": {"r²SCAN+rVV10": -1.17, "r²SCAN": -1.29, "PBEsol": -1.13, "LDA": -1.02}, "e32_C_per_m2": {"r²SCAN+rVV10": -1.9, "r²SCAN": -1.84, "PBEsol": -1.85, "LDA": -1.9}, "e15_C_per_m2": {"r²SCAN+rVV10": -0.12, "r²SCAN": -0.16, "PBEsol": -0.11, "LDA": -0.06}, "e24_C_per_m2": {"r²SCAN+rVV10": 0.65, "r²SCAN": 0.66, "PBEsol": 0.7, "LDA": 0.7}, "d33f_pm_per_V": {"r²SCAN+rVV10": -4.12, "r²SCAN": -4.69, "PBEsol": -4.47, "LDA": -3.97}, "C11_C22_C33_GPa": {"r²SCAN+rVV10": [450, 403, 378], "r²SCAN": [434, 405, 392], "PBEsol": [426, 386, 365], "LDA": [457, 401, 364]}, "C23_C13_C12_GPa": {"r²SCAN+rVV10": [133, 144, 187], "r²SCAN": [135, 139, 177], "PBEsol": [130, 141, 180], "LDA": [134, 154, 198]}, "C44_C55_C66_GPa": {"r²SCAN+rVV10": [98, 103, 138], "r²SCAN": [96, 95, 133], "PBEsol": [90, 93, 128], "LDA": [95, 103, 138]}, "gap_eV": {"r²SCAN+rVV10": 4.17, "r²SCAN": 4.23, "PBEsol": 3.68, "LDA": 3.63, "HSE06": 5.3}, "lattice_constants_A": {"r²SCAN+rVV10": [5.176, 4.969, 5.015], "r²SCAN": [5.191, 4.983, 5.035], "PBEsol": [5.173, 4.971, 5.017], "LDA": [5.128, 4.93, 4.969]}, "what_explains_them_in_r²SCAN+rVV10": {"angles_deg": [87.8, 87.9, 87.9], "volume_per_cation_site_A3": 32.18, "density_g_per_cm3": 10.69, "by_element": {"Sr": {"coordination": 6.2, "bond_A": 2.411, "bader_charge_e": 1.58, "mean_born_charge_e": 2.68, "shift_against_O_pm_per_MV_per_cm": 0.59, "shift_against_O_pm_per_percent_of_strain": -2.14}, "Hf": {"coordination": 6.7, "bond_A": 2.106, "bader_charge_e": 2.72, "mean_born_charge_e": 5.17, "shift_against_O_pm_per_MV_per_cm": 0.72, "shift_against_O_pm_per_percent_of_strain": -1.45}, "O": {"coordination": 3.4, "bond_A": 2.107, "bader_charge_e": -1.36, "mean_born_charge_e": -2.59}}, "mean_stress_in_the_plane_GPa": -13.4, "anions'_mean_polar_shift_A": 0.302, "vacancies'_and_guest_anions'_sites": [{"what": "anion vacancy", "bonded_sites": ["Hf", "Hf", "Sr"], "nearest_dopant_A": 2.1}], "effective_polar_frequency_per_cm": 321, "ions'_part_of_the_permittivity_33": {"linear": 17.6, "between fields of ±1 MV/cm": 17.6}, "with_the_ions_clamped": {"e33_C_per_m2": 0.57, "C33_GPa": 475}, "ions'_part_of_e33_C_per_m2": {"linear": -2.83, "between strains of ±0.5%": -2.84}}}, "tetragonal (P4₂/nmc)": {"orientation": "It has its fourfold axis at about 55° to the film's normal.", "mean_static_permittivity": {"r²SCAN+rVV10": 22.9, "r²SCAN": 23.1, "PBEsol": 23.2, "LDA": 22.8}, "static_permittivity_normal_to_the_film": {"r²SCAN+rVV10": 19.4, "r²SCAN": 19.6, "PBEsol": 19.7, "LDA": 20.0}, "static_permittivity's_principal_values": {"r²SCAN+rVV10": [17.6, 21.1, 29.9], "r²SCAN": [18.1, 21.1, 30.0], "PBEsol": [18.4, 21.5, 29.8], "LDA": [17.9, 21.6, 28.8]}, "mean_optical_permittivity": {"r²SCAN+rVV10": 4.62, "r²SCAN": 4.59, "PBEsol": 4.99, "LDA": 5.04}, "gap_eV": {"r²SCAN+rVV10": 4.43, "r²SCAN": 4.47, "PBEsol": 3.88, "LDA": 3.83, "HSE06": 5.59}, "lattice_constants_A": {"r²SCAN+rVV10": [5.212, 5.086, 5.094], "r²SCAN": [5.24, 5.103, 5.11], "PBEsol": [5.213, 5.092, 5.099], "LDA": [5.147, 5.045, 5.052]}, "share_of_Hf_and_Zr_with_eight_bonds_of_those_that_vacancies_allow": {"r²SCAN+rVV10": 0.11, "r²SCAN": 0.04, "PBEsol": 0.11, "LDA": 0.11}, "what_explains_them_in_r²SCAN+rVV10": {"angles_deg": [85.6, 86.7, 86.3], "volume_per_cation_site_A3": 33.55, "density_g_per_cm3": 10.254, "by_element": {"Sr": {"coordination": 6.6, "bond_A": 2.434, "bader_charge_e": 1.58, "mean_born_charge_e": 2.6, "shift_against_O_pm_per_MV_per_cm": 0.76}, "Hf": {"coordination": 6.4, "bond_A": 2.118, "bader_charge_e": 2.72, "mean_born_charge_e": 5.1, "shift_against_O_pm_per_MV_per_cm": 0.85}, "O": {"coordination": 3.3, "bond_A": 2.124, "bader_charge_e": -1.36, "mean_born_charge_e": -2.55}}, "mean_stress_in_the_plane_GPa": -1.5, "anions'_mean_tetragonal_shift_along_a_b_c_A": [0.31, 0.0, 0.0], "vacancies'_and_guest_anions'_sites": [{"what": "anion vacancy", "bonded_sites": ["Hf", "Hf", "Hf", "Sr"], "nearest_dopant_A": 2.1}], "effective_polar_frequency_per_cm": 283, "ions'_part_of_the_permittivity_33": {"linear": 20.6, "between fields of ±1 MV/cm": 20.7}}}, "monoclinic (P2₁/c)": {"not_found": "It relaxed to a structure nearer to the tetragonal phase. It ended 0.36 Å rms from the pure tetragonal phase, with 1 atom over 0.7 Å from its sites, and 44% of the way to the monoclinic phase."}}, "changes": {"from": "HfO2 with Sr on 3.12% of the cation sites and compensating vacancies on 1.56% of the O sites, as a (111) film at 0% biaxial strain", "the polar phase's static permittivity normal to the film": {"r²SCAN+rVV10": 0.8, "r²SCAN": 1.0, "PBEsol": 1.0, "LDA": 0.8, "methods_agree_on_the_sign": "yes"}, "the polar phase's e33, in C/m²": {"r²SCAN+rVV10": -0.86, "r²SCAN": -0.69, "PBEsol": -0.85, "LDA": -1.05, "methods_agree_on_the_sign": "yes"}, "the polar phase's d33 with its plane clamped, in pm/V": {"r²SCAN+rVV10": -1.85, "r²SCAN": -2.12, "PBEsol": -2.21, "LDA": -2.09, "methods_agree_on_the_sign": "yes"}}, "r²SCAN+rVV10_structure_of_the_polar_phase": {"cell_A": [[10.349, 0.191, 0.197], [0.177, 9.934, 0.197], [0.177, 0.191, 10.026]], "fractional_positions": {"Sr": "0.0003 0.0194 0.0002", "Hf": "0.9814 0.9913 0.5011; 0.0135 0.7585 0.7554; 0.0139 0.7576 0.2508; 0.9859 0.4847 0.9978; 0.9828 0.4966 0.5016; 0.0145 0.2559 0.7412; 0.0135 0.2648 0.2720; 0.7657 0.9854 0.7463; 0.7654 0.9859 0.2461; 0.7366 0.7617 0.0029; 0.7323 0.7608 0.5007; 0.7660 0.4868 0.7505; 0.7645 0.4887 0.2468; 0.7284 0.2556 0.9989; 0.7274 0.2573 0.4986; 0.4806 0.9899 0.0004; 0.4809 0.9899 0.5003; 0.5173 0.7579 0.7529; 0.5168 0.7587 0.2530; 0.4896 0.4969 0.9979; 0.4847 0.4941 0.4976; 0.5180 0.2566 0.7486; 0.5156 0.2559 0.2503; 0.2619 0.9842 0.7539; 0.2629 0.9835 0.2532; 0.2311 0.7564 0.0001; 0.2292 0.7596 0.5024; 0.2652 0.4902 0.7452; 0.2655 0.4911 0.2468; 0.2521 0.2648 0.9907; 0.2363 0.2594 0.4959", "O": "0.8664 0.8495 0.8725; 0.8782 0.8462 0.6233; 0.8710 0.8545 0.3784; 0.8709 0.8354 0.1314; 0.9343 0.5785 0.8143; 0.8122 0.5869 0.5682; 0.9321 0.5826 0.3150; 0.8135 0.5774 0.0615; 0.8732 0.3409 0.8760; 0.8781 0.3518 0.6230; 0.8661 0.3547 0.3796; 0.8888 0.3381 0.1256; 0.9339 0.0806 0.7701; 0.8053 0.0794 0.5499; 0.9414 0.0822 0.2952; 0.7964 0.0852 0.0673; 0.6161 0.8953 0.8760; 0.6279 0.8955 0.6252; 0.6170 0.8937 0.3744; 0.6268 0.8968 0.1262; 0.6842 0.6589 0.8180; 0.5612 0.6624 0.5648; 0.6849 0.6582 0.3189; 0.5649 0.6612 0.0688; 0.6187 0.3942 0.8712; 0.6300 0.3960 0.6234; 0.6162 0.3936 0.3715; 0.6332 0.3931 0.1240; 0.6839 0.1594 0.8145; 0.5586 0.1597 0.5659; 0.6841 0.1609 0.3158; 0.5503 0.1639 0.0613; 0.3715 0.8519 0.8788; 0.3772 0.8503 0.6281; 0.3694 0.8503 0.3795; 0.3823 0.8514 0.1267; 0.4326 0.5873 0.8132; 0.3138 0.5864 0.5645; 0.4318 0.5845 0.3106; 0.3143 0.5819 0.0637; 0.3759 0.3578 0.8700; 0.3818 0.3503 0.6209; 0.3692 0.3535 0.3714; 0.3846 0.3535 0.1211; 0.4228 0.0919 0.8198; 0.3092 0.0867 0.5714; 0.4313 0.0843 0.3154; 0.2933 0.0826 0.0670; 0.1251 0.8811 0.8695; 0.1266 0.8980 0.6253; 0.1165 0.8944 0.3771; 0.1391 0.8798 0.1341; 0.1816 0.6535 0.8199; 0.0626 0.6600 0.5704; 0.1842 0.6586 0.3237; 0.0671 0.6452 0.0739; 0.1241 0.3902 0.8730; 0.1329 0.3923 0.6235; 0.1196 0.4008 0.3742; 0.1304 0.3636 0.1226; 0.1684 0.1502 0.8391; 0.0583 0.1707 0.5454; 0.1860 0.1614 0.3136"}}, "notes_on_the_results": {"doubts": ["In every method the tetragonal cell has distorted with the cell's own period, and only 4 to 11% of the Hf and Zr that could have eight bonds keep them. That can halve its permittivity."]}, "run_times": ["one phase's search with PET-MAD, and its r²SCAN+rVV10 relaxations in our DFT code, 6 runs (95 atoms): 542 to 3,605 s each on 4 vCPUs (AMD EPYC).", "one phase's r²SCAN+rVV10 relaxations in our DFT code as a clamped film, with starts and steps from PET-MAD, 3 runs (95 atoms): 158 to 294 s each on 8 vCPUs (AMD EPYC).", "r²SCAN+rVV10 relaxations and responses to fields and strains, for 2 phases, in our DFT code (95 atoms): 2,331 s on 16 vCPUs (AMD EPYC 9R45).", "the phases relaxed again in r²SCAN, in our DFT code, with steps from PET-MAD (95 atoms): 183 s on 8 vCPUs (AMD EPYC).", "r²SCAN relaxations and responses to fields and strains, for 2 phases, in our DFT code (95 atoms): 2,864 s on 8 vCPUs (AMD EPYC).", "the phases relaxed again in PBEsol, in our DFT code, with steps from PET-MAD (95 atoms): 117 s on 8 vCPUs (AMD EPYC).", "PBEsol relaxations and responses to fields and strains, for 2 phases, in our DFT code (95 atoms): 1,346 s on 16 vCPUs (Intel Xeon 6975P-C).", "the phases relaxed again in LDA, in our DFT code, with steps from PET-MAD (95 atoms): 275 s on 8 vCPUs (AMD EPYC 9755).", "LDA relaxations and responses to fields and strains, for 2 phases, in our DFT code (95 atoms): 4,551 s on 8 vCPUs (Intel Xeon).", "HSE06 single points in our DFT code, with a search for lower electronic states (95 atoms): 740 s on 16 vCPUs (Intel Xeon)."]}